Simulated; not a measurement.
{"formula": "Cs2I4O11", "space_group": "P2_1/c", "property": "point defect", "of": {"defect": "F on O's site", "site": ["O", "4e", 0.3975, 0.0349, 0.6078]}, "method": {"name": "HSE06 supercell at one k-point, with the atoms held where r²SCAN left them after a search in PBEsol, and corrected for its size", "program": "VASP 6.6.1, with our DFT code for the band gap and the permittivities, and pydefect 0.10.1 for the correction"}, "notes": ["Only the nearest neighbours are listed, so longer bonds may be left out.", "The remaining notes are on the crystal's structure and ground state.", "The gap in r²SCAN is typically 20 to 30% too narrow, by our tests."], "caution": "Some of these results are doubtful; see the notes after them.", "structure": {"cell": {"a": 12.818, "b": 7.474, "c": 16.241, "beta": 121.85}, "sites": [["Cs", "4e", 0.1247, 0.2459, 0.0606], ["Cs", "4e", 0.37, 0.2474, 0.4288], ["I", "4e", 0.009, 0.5166, 0.2343], ["I", "4e", 0.2324, 0.7207, 0.731], ["I", "4e", 0.27, 0.7232, 0.4953], ["I", "4e", 0.4929, 0.037, 0.738], ["O", "4e", 0.0613, 0.7455, 0.7202], ["O", "4e", 0.0776, 0.5317, 0.8936], ["O", "4e", 0.1074, 0.1147, 0.2501], ["O", "4e", 0.1583, 0.6781, 0.6033], ["O", "4e", 0.1635, 0.548, 0.4208], ["O", "4e", 0.2371, 0.5387, 0.2347], ["O", "4e", 0.3286, 0.7066, 0.9201], ["O", "4e", 0.3867, 0.1142, 0.2433], ["O", "4e", 0.3975, 0.0349, 0.6078], ["O", "4e", 0.3979, 0.5791, 0.5774], ["O", "4e", 0.4109, 0.7452, 0.7521]], "relaxed_in": "r²SCAN", "starting_structure": "a measured one from the Crystallography Open Database"}, "values": {"host_band_gap_eV": 4.33, "stable_charges": null, "transition_levels": [{"charges": "+1/-1", "above_valence_band_eV": null, "below_conduction_band_eV": null}]}, "ground_state": {"method": "r²SCAN", "program": "our DFT code", "energy_above_hull_meV_per_atom": 0, "magnetic_order": "none"}, "notes_on_the_results": {"notes": ["Charges from +1 to −1 were calculated, in a supercell of 136 atoms whose images lie 14.8 Å apart. There, at one mean-value k-point, away from Γ, VASP relaxed 13 defect structures with PBEsol, and then, with r²SCAN, the best at each charge that the defect held. A relaxation stops, often at its first step in the second functional, once it is predicted to gain under 4 meV more in the first or 8 meV in the second, and that gain is counted. One that runs out of steps may have up to 50 meV left. The size correction (after Kumagai and Oba) uses a static permittivity of 9 to 34 by axis. Of three sites it is on the one that is lowest at a charge of +1, by 0.02 and 0.70 eV in PBEsol. Its other charges were started only there, and on another site its levels may differ. Of the eleven sites that O has, only three were calculated.", "VASP then ran HSE06 on three of the defect's structures and on the perfect cell, with the atoms held. Those are the states that were stable in r²SCAN or might become so, and the hybrid hasn't tested any other charge. The valence-band top is the perfect cell's highest level, moved by r²SCAN's step from its k-point to the true top, and the gap of 4.3 eV is HSE06's by our DFT code. These values leave out spin–orbit coupling, which narrows the ground state's gap by 0.07 eV.", "The study in r²SCAN has these doubts. At a charge of −1, but for the move of the conduction-band bottom to HSE06's, electrons are bound hardly more deeply than in the perfect crystal, if at all, and may lie on the host. So that charge isn't counted. Whether a charge more negative than +1 is stable isn't known, since that turns on an energy that this method can't give. The hybrid ran only on its structures, so a level beside a charge of −1 isn't settled here either.", "As the Fermi level rises through the gap, the defect's charge seems to go from +1 to −1. (+1/−1) isn't settled, and came out 2.72 eV above the valence-band top and 1.61 eV below the conduction-band bottom. It takes more than one electron at once (negative U), and there the charge 0 lies 0.24 eV higher.", "Counting from the valence-band top, the study from r²SCAN's energies, in the same gap, has (+1/−1) at 2.76 eV. Not all of that study's levels are settled.", "At a charge of +1, it has 1 I at 2.04 Å, where O had 1 I at 1.80 Å. At a charge of −1, it has 1 I at 2.10 Å, where O had 1 I at 1.80 Å, and lies 0.3 Å off the site, and one O atom has moved 0.9 Å off its site.", "HSE06 often makes so wide a gap too narrow, by a few tenths of an eV or, in the widest, by over 2 eV, so levels may lie further from one edge or both than is given, and one just inside the true gap may be missed."], "on_the_method": {"known_error": "Twenty donors' levels were 0.13 eV from measured ones on average, but the eight deeper than 0.1 eV were 0.3 off and the worst 1.2."}}, "run_times": {"this_property": ["Our DFT code, r²SCAN single point (68 atoms, 12 k-points): 31 s on 16 vCPUs (Intel Xeon).", "Our DFT code, HSE06 single point with band energies (68 atoms, 4 k-points, bands at 2 k-points): 6.9 min on 32 vCPUs (Intel Xeon).", "Our DFT code, r²SCAN single point with band energies (68 atoms, 16 k-points, bands at 4 k-points): 35 s on 16 vCPUs (Intel Xeon).", "Our DFT code, r²SCAN DFPT Γ-point phonons, permittivity and Born charges with their ground state (68 atoms, 12 k-points, further k-points of its own for the field's response): 17 min on 16 vCPUs (Intel Xeon).", "pydefect, finite-size charge corrections, 14 runs: 2 to 3 s each on 4 vCPUs (AMD EPYC), summing to 36 s.", "Its runs, timed or not, include those on the perfect crystal, and the semilocal search for the defect's structures."]}}